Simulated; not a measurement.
{"formula": "TiMnGe", "space_group": "P-62m", "property": "magnetic moments under pressure", "method": {"name": "r²SCAN, from cells of slightly less and more volume with the shape and atoms relaxed, at 0 K", "program": "dft", "known_error": "In our tests of r²SCAN on three strongly magnetic metals, the net moment's fall with pressure was within 12% of the measured one in two of them, but three times too small in YFe₂, and in 29 crystals whose d ln m/d ln V was 1 or more, another meta-GGA found no magnetic order in half, and typically differed by a factor of two in the rest."}, "notes": ["r²SCAN can give V, Cr or Mn moments that are too large, or that the real metal lacks, and may then make it far too soft. In one test, on ten metals in which a third or more of the atoms were of those elements and had at least 1 μB, three bulk moduli were 24 to 43% below the measured ones, and the rest within 18%.", "The remaining notes are on the crystal's structure and ground state.", "r²SCAN can give a metal moments that are too large, or that the real one lacks, and can choose the wrong order.", "r²SCAN's large moments on Mn made several metals' volumes over 5% too large in our tests."], "caution": "The crystal's structure or ground state is in some doubt; see the notes after the results.", "values": {"log_moment_slope_with_log_volume": 1.17, "hydrostatic_bulk_modulus_GPa": 114}, "structure": {"cell": {"a": 6.621, "c": 3.616}, "sites": [["Ti", "3f", 0.4133, 0, 0], ["Mn", "3g", 0.7465, 0, 0.5], ["Ge", "1a", 0, 0, 0], ["Ge", "2d", "1/3", "2/3", 0.5]], "relaxed_in": "r²SCAN", "starting_structure": "a guess, made by putting other elements into another crystal's structure, and relaxing or resizing it with learned potentials"}, "ground_state": {"method": "r²SCAN", "program": "dft", "energy_above_hull_meV_per_atom": 0, "magnetic_order": "ferrimagnetic"}, "notes_on_the_results": {"notes": ["With 2% less and more volume (steps of 0.02 in ln V), and the shape and atoms relaxed, in the same magnetic order, the pressure changes by +2.38 and −2.16 GPa, which is a bulk modulus of 114 GPa. Each 1% of volume changes a by 0.32% and c by 0.36%.", "The integral of the spin density's size, which is 1.54 μB per atom, changes by −2.36% when squeezed and by +2.31% when stretched, so d ln m/d ln V is 1.17. The net moment changes by −0.020 and +0.024 μB per formula unit.", "The remaining notes are on the crystal's structure and ground state.", "Learned potentials relaxed some other structures of this formula and put them higher, and DFT didn't calculate them, so one may still be lower."]}, "run_times": {"this_property": ["r²SCAN relaxation in a fixed cell, 7 runs (9 atoms, 896 k-points, spin-polarised): from 16 s (1 step) to 45 s (4 steps) on 16 vCPUs, summing to 3.7 min."]}}